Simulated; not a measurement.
{"formula": "ZnS", "space_group": "P6_3mc", "property": "point defect", "of": {"defect": "Al on Zn's site"}, "method": {"name": "r²SCAN supercell at one k-point, searched from several starting structures in PBEsol, corrected for its size, and set against HSE06's band edges, with the energies of the states that are stable or nearly so from a larger supercell of 96 atoms", "program": "VASP 6.6.1, with our DFT code for the band edges and the permittivity, and pydefect 0.10.1 for the correction", "known_error": "Twenty donors' levels were 0.15 eV from measured ones on average, but the seven deeper than 0.1 eV were 0.4 off and the worst 1.4; formation energies were 0.5 eV off for Schottky and Frenkel pairs, nearly all in halides, and a like calculation of neutral oxygen vacancies was 0.8 eV off; those tests had no larger supercell."}, "notes": ["Charges from +1 to −1 were calculated, in a supercell of 48 atoms whose images lie 9.8 Å apart. There, at one mean-value k-point, away from Γ, VASP relaxed 13 defect structures with PBEsol, and then, with r²SCAN, the best at each charge that the defect held. A relaxation stops, often at its first step in the second functional, once it is predicted to gain under 4 meV more in the first or 8 meV in the second, and that gain is counted. One that runs out of steps may have up to 50 meV left. The size correction (after Kumagai and Oba) uses a static permittivity of 8.2 to 8.8 by axis.", "The remaining notes are on the crystal's structure and ground state.", "The gap in r²SCAN is typically 20 to 30% too narrow, by our tests."], "caution": "Some of these results are doubtful; see the notes after them.", "values": {"host_band_gap_eV": 3.44, "stable_charges": [1, 0], "transition_levels": [{"charges": "+1/0", "above_valence_band_eV": 3.4, "below_conduction_band_eV": 0.04, "kind": "shallow donor"}], "formation_energy_with_fermi_level_at_valence_band_top_eV": {"+1": -1.97, "0": 1.43, "-1": 5.13}, "formation_energy_with_fermi_level_in_mid_gap_eV": -0.25, "growth_for_these_energies": {"favours_the_defect": "most", "chemical_potentials_from_elements_at_0_K_eV": {"Al": -0.3, "Zn": 0.0}, "in_equilibrium_with": ["elemental Zn", "solid ZnAl₂S₄ from the Materials Project"]}}, "measured": ["Measured on ZnS (phase not stated): defect level below the conduction band 180 meV (for Al, donor).", "Measured on ZnS (phase not stated): defect level below the conduction band 100 meV (for Al, donor)."], "structure": {"cell": {"a": 3.806, "c": 6.245}, "sites": [["Zn", "2b", "1/3", "2/3", 0], ["S", "2b", "1/3", "2/3", 0.3743]], "relaxed_in": "r²SCAN", "starting_structure": "a measured one from the Crystallography Open Database"}, "ground_state": {"method": "r²SCAN", "program": "our DFT code", "energy_above_hull_meV_per_atom": 0, "magnetic_order": "none"}, "notes_on_the_results": {"notes": ["Aligned by the mean electrostatic potential, HSE06's valence-band top lies 0.46 eV below r²SCAN's, and its conduction-band bottom 0.20 eV above r²SCAN's, whose gap is 2.78 eV with the supercell's settings. Unless it is said below, a deep level stays put while those edges move, so its depth changes by that edge's shift.", "With r²SCAN, VASP also relaxed the states that are stable or nearly so in a larger supercell, of 96 atoms whose images lie 12.5 Å apart, and corrected them likewise. That changed their energies by +0.01 eV at +1 and +0.07 eV at −1. The results include those changes, while the structures and any other state's energy are the first cell's. Counting from the valence-band top, the first cell alone gave (+1/0) shallow, about 0.04 eV from the conduction-band bottom by a hydrogen-like model.", "The level (+1/0) is shallow: no deeper state of its electron was found by a search that began in PBEsol, and a hydrogen-like model with a calculated band mass of 0.21 free-electron masses binds it by roughly 0.04 eV. No negative state was found to be stable in the gap (though the crossing (+1/−1) lies only 0.11 eV inside the conduction band).", "At a charge of +1, it has 4 S at 2.27 Å, where Zn had 4 S at 2.33 Å.", "At a charge of −1 it or the atoms near it can rearrange, but the best such structure that was found misses being stable by 0.27 eV where it comes nearest: it has 4 S at 2.30 to 2.72 Å and 2 Zn at 2.58 to 2.68 Å, where Zn had 4 S at 2.33 Å, and lies 0.6 Å off the site, and 2 Zn atoms have moved 0.7 to 0.9 Å towards the defect's site.", "With the Fermi level less than 1.97 eV above the valence-band top its energy is below zero, so it would form until it had pushed the Fermi level back.", "Only the nearest neighbours are listed, so longer bonds may be left out. HSE06 often makes so wide a gap too narrow, by a few tenths of an eV or, in the widest, by over 2 eV, so levels may lie further from one edge or both than is given, and one just inside the true gap may be missed. The edges' error also passes into the formation energies of charged states, and of those with a shallow or localised carrier.", "Another form of this crystal is 3 meV per atom lower, so this one may be unstable to a distortion that this supercell can't hold."]}, "run_times": {"this_property": ["Our DFT code, r²SCAN single point (4 atoms, 144 k-points): 4 s on 4 vCPUs (Intel Xeon 6975P-C).", "Our DFT code, HSE06 single point (4 atoms, 144 k-points): 5 s on 16 vCPUs (AMD EPYC).", "Our DFT code, r²SCAN single point with band energies (4 atoms, 320 k-points, bands at 4 k-points): 2 s on 4 vCPUs (AMD EPYC 9R45).", "Our DFT code, r²SCAN DFPT Γ-point phonons, permittivity and Born charges with their ground state (4 atoms, 245 k-points, further k-points of its own for the field's response): 39 s on 4 vCPUs (Intel Xeon Platinum 8488C).", "pydefect, finite-size charge corrections, 17 runs: 2 to 4 s each on 4 vCPUs (AMD EPYC), summing to 47 s.", "Its runs, timed or not, include those on the perfect crystal, and any on an element, but not those behind its hull of competing phases."]}}